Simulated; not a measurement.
{"formula": "Rh3IrB3", "space_group": "R-3", "property": "Bader charges", "method": {"name": "r²SCAN, with Bader's analysis of the density", "program": "our DFT code", "known_error": "In our tests on over 100 crystals, our DFT code's and VASP's mean charges of an element differed by 0.01 e in the median, and by about 0.3 e at most, in perchlorates, where our DFT code's match a calculation with all the electrons."}, "notes": ["A Bader charge is not an oxidation state: in a salt it's usually smaller, and in an alloy it also counts how the atoms share the space.", "Our own script averages the atoms' charges, and gives any maximum of the density on a bond between two like atoms of a non-metal or metalloid to those atoms.", "Electrons between the atoms, as in an electride, count as an atom's unless the density has a maximum there.", "The values leave out spin–orbit coupling."], "structure": {"cell": {"a": 6.645, "c": 12.1}, "sites": [["Rh", "18f", 0.0537, 0.2803, 0.0975], ["Ir", "6c", 0, 0, 0.2959], ["B", "18f", 0.025, 0.5929, 0.0659]], "relaxed_in": "r²SCAN", "starting_structure": "a calculated one from the Alexandria database"}, "values": {"mean_charges_e": {"Rh": -0.07, "Ir": -0.37, "B": 0.19}, "mean_basin_volumes_Å3": {"Rh": 14.3, "Ir": 15.2, "B": 6.3}}, "ground_state": {"method": "r²SCAN", "program": "our DFT code", "energy_above_hull_meV_per_atom": 61, "magnetic_order": "none"}, "run_times": {"this_property": ["Our DFT code, r²SCAN single point with Bader charges (14 atoms, 640 k-points): 30 s on 16 vCPUs (Intel Xeon)."]}}